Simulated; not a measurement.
{"formula": "MnHf(SO4)3", "space_group": "R3c", "property": "shifts of the vibrations at Γ with pressure", "method": {"name": "harmonic modes at Γ, from force constants by displacements in r²SCAN+U, in cells with 2% less and more volume, with the shape and atoms relaxed, in the same magnetic order", "program": "The DFT code, with our own scripts for the modes and their slopes", "known_error": "We haven't tested a magnet's slopes against measurement, but in 14 insulators without moments, half of 62 measured slopes, all under 10 cm⁻¹ per GPa, were met within 0.4."}, "notes": ["A Grüneisen parameter is −d ln ν/d ln V, and a slope is that times the frequency over the bulk modulus, both at zero pressure and 0 K.", "Under 50 cm⁻¹ neither a Grüneisen parameter nor a slope counts as a value, since a small error in the forces can change them much.", "In our tests, two codes' Grüneisen parameters differed by up to 0.15 for lines above 170 cm⁻¹, and mostly by up to 0.4 for those from 90 to 150, and none under 90 was compared. For a line near 90 cm⁻¹ that pressure softens fast, they were −5.9 and −4.4.", "Polar modes are taken at their transverse frequencies.", "The values leave out spin–orbit coupling.", "The remaining notes are on the crystal's structure and ground state.", "In our tests on oxides of divalent Mn or Ni, the gap in r²SCAN with a U was mostly too narrow, by up to 1.8 eV.", "r²SCAN+U can choose the wrong magnetic order, or give one to a crystal that really has none."], "structure": {"cell": {"a": 8.633, "c": 23.951}, "sites": [["Mn", "6a", 0, 0, 0.0066], ["Hf", "6a", 0, 0, 0.2068], ["S", "18b", 0.0474, 0.3787, 0.273], ["O", "18b", 0.0636, 0.2228, 0.5611], ["O", "18b", 0.0566, 0.2162, 0.2558], ["O", "18b", 0.1251, 0.4669, 0.6227], ["O", "18b", 0.171, 0.4521, 0.3223]], "relaxed_in": "r²SCAN+U (U = 1.7 eV on Mn)", "starting_structure": "a guess, made by putting other elements into another crystal's structure, and relaxing or resizing it with learned potentials"}, "values": {"highest_mode_slope_cm-1_per_GPa": null, "highest_mode_gruneisen_parameter": null, "least_gruneisen_parameter_of_modes_from_50_cm-1": null, "modes": [{"frequency_cm-1": 44, "symmetry": "A2", "allowed_in": "neither Raman nor infrared", "gruneisen_parameter": null, "slope_cm-1_per_GPa": null, "kinetic_energy_and_motion": "O 90%; turns SO₄ groups"}, {"frequency_cm-1": 46, "symmetry": "E", "allowed_in": "Raman and infrared", "gruneisen_parameter": null, "slope_cm-1_per_GPa": null, "kinetic_energy_and_motion": "O 91%; turns SO₄ groups"}, {"frequency_cm-1": 81, "symmetry": "E", "allowed_in": "Raman and infrared", "gruneisen_parameter": null, "slope_cm-1_per_GPa": null, "kinetic_energy_and_motion": "O 87%; turns SO₄ groups"}, {"frequency_cm-1": 93, "symmetry": "A1", "allowed_in": "Raman and infrared", "gruneisen_parameter": null, "slope_cm-1_per_GPa": null, "kinetic_energy_and_motion": "O 56%, Mn 21%, Hf 21%"}, {"frequency_cm-1": 94, "symmetry": "E", "allowed_in": "Raman and infrared", "gruneisen_parameter": -0.7, "slope_cm-1_per_GPa": -1.1, "kinetic_energy_and_motion": "O 67%"}, {"frequency_cm-1": 97, "symmetry": "E", "allowed_in": "Raman and infrared", "gruneisen_parameter": null, "slope_cm-1_per_GPa": null, "kinetic_energy_and_motion": "O 50%, Hf 30%"}, {"frequency_cm-1": 103, "symmetry": "A1", "allowed_in": "Raman and infrared", "gruneisen_parameter": -0.2, "slope_cm-1_per_GPa": -0.3, "kinetic_energy_and_motion": "O 63%, S 24%; shifts SO₄ groups"}, {"frequency_cm-1": 108, "symmetry": "A2", "allowed_in": "neither Raman nor infrared", "gruneisen_parameter": null, "slope_cm-1_per_GPa": null, "kinetic_energy_and_motion": "O 52%, S 21%, Hf 20%"}, {"frequency_cm-1": 109, "symmetry": "E", "allowed_in": "Raman and infrared", "gruneisen_parameter": null, "slope_cm-1_per_GPa": null, "kinetic_energy_and_motion": "O 70%"}, {"frequency_cm-1": 122, "symmetry": "A1", "allowed_in": "Raman and infrared", "gruneisen_parameter": -0.8, "slope_cm-1_per_GPa": -1.5, "kinetic_energy_and_motion": "O 64%, S 23%; shifts SO₄ groups"}, {"frequency_cm-1": 123, "symmetry": "E", "allowed_in": "Raman and infrared", "gruneisen_parameter": -1.1, "slope_cm-1_per_GPa": -2.1, "kinetic_energy_and_motion": "O 65%, S 21%; shifts SO₄ groups"}, {"frequency_cm-1": 131, "symmetry": "A2", "allowed_in": "neither Raman nor infrared", "gruneisen_parameter": null, "slope_cm-1_per_GPa": null, "kinetic_energy_and_motion": "O 83%; turns SO₄ groups"}, {"frequency_cm-1": 133, "symmetry": "A1", "allowed_in": "Raman and infrared", "gruneisen_parameter": null, "slope_cm-1_per_GPa": null, "kinetic_energy_and_motion": "O 96%; turns SO₄ groups"}, {"frequency_cm-1": 140, "symmetry": "E", "allowed_in": "Raman and infrared", "gruneisen_parameter": null, "slope_cm-1_per_GPa": null, "kinetic_energy_and_motion": "O 63%"}, {"frequency_cm-1": 153, "symmetry": "E", "allowed_in": "Raman and infrared", "gruneisen_parameter": null, "slope_cm-1_per_GPa": null, "kinetic_energy_and_motion": "O 85%; turns SO₄ groups"}, {"frequency_cm-1": 161, "symmetry": "E", "allowed_in": "Raman and infrared", "gruneisen_parameter": null, "slope_cm-1_per_GPa": null, "kinetic_energy_and_motion": "O 81%; turns SO₄ groups"}, {"frequency_cm-1": 173, "symmetry": "A2", "allowed_in": "neither Raman nor infrared", "gruneisen_parameter": 1.71, "slope_cm-1_per_GPa": 4.8, "kinetic_energy_and_motion": "O 88%; turns SO₄ groups"}, {"frequency_cm-1": 182, "symmetry": "A1", "allowed_in": "Raman and infrared", "gruneisen_parameter": 0.65, "slope_cm-1_per_GPa": 1.9, "kinetic_energy_and_motion": "O 79%; turns SO₄ groups"}, {"frequency_cm-1": 183, "symmetry": "A2", "allowed_in": "neither Raman nor infrared", "gruneisen_parameter": 0.95, "slope_cm-1_per_GPa": 2.8, "kinetic_energy_and_motion": "Hf 44%, O 35%"}, {"frequency_cm-1": 183, "symmetry": "E", "allowed_in": "Raman and infrared", "gruneisen_parameter": 0.68, "slope_cm-1_per_GPa": 2.0, "kinetic_energy_and_motion": "O 64%"}, {"frequency_cm-1": 190, "symmetry": "E", "allowed_in": "Raman and infrared", "gruneisen_parameter": 1.01, "slope_cm-1_per_GPa": 3.1, "kinetic_energy_and_motion": "Hf 42%, O 39%"}, {"frequency_cm-1": 216, "symmetry": "A2", "allowed_in": "neither Raman nor infrared", "gruneisen_parameter": 2.09, "slope_cm-1_per_GPa": 7.4, "kinetic_energy_and_motion": "Mn 47%, O 28%, Hf 17%"}, {"frequency_cm-1": 220, "symmetry": "E", "allowed_in": "Raman and infrared", "gruneisen_parameter": 1.37, "slope_cm-1_per_GPa": 4.9, "kinetic_energy_and_motion": "Mn 56%, O 27%, Hf 16%"}, {"frequency_cm-1": 235, "symmetry": "A2", "allowed_in": "neither Raman nor infrared", "gruneisen_parameter": 0.5, "slope_cm-1_per_GPa": 1.9, "kinetic_energy_and_motion": "O 55%, S 20%, Mn 18%; shifts SO₄ groups"}, {"frequency_cm-1": 247, "symmetry": "A1", "allowed_in": "Raman and infrared", "gruneisen_parameter": 1.46, "slope_cm-1_per_GPa": 5.9, "kinetic_energy_and_motion": "O 49%, Mn 44%; stretches Mn–O"}, {"frequency_cm-1": 250, "symmetry": "E", "allowed_in": "Raman and infrared", "gruneisen_parameter": null, "slope_cm-1_per_GPa": null, "kinetic_energy_and_motion": "O 50%, Mn 39%; stretches Mn–O"}, {"frequency_cm-1": 281, "symmetry": "A1", "allowed_in": "Raman and infrared", "gruneisen_parameter": 1.54, "slope_cm-1_per_GPa": 7.1, "kinetic_energy_and_motion": "O 77%, Hf 16%"}, {"frequency_cm-1": 283, "symmetry": "E", "allowed_in": "Raman and infrared", "gruneisen_parameter": 1.4, "slope_cm-1_per_GPa": 6.5, "kinetic_energy_and_motion": "O 84%; shifts SO₄ groups"}, {"frequency_cm-1": 296, "symmetry": "E", "allowed_in": "Raman and infrared", "gruneisen_parameter": 1.68, "slope_cm-1_per_GPa": 8.1, "kinetic_energy_and_motion": "O 81%; shifts SO₄ groups"}, {"frequency_cm-1": 336, "symmetry": "A2", "allowed_in": "neither Raman nor infrared", "gruneisen_parameter": 0.93, "slope_cm-1_per_GPa": 5.1, "kinetic_energy_and_motion": "O 83%, S 17%; shifts SO₄ groups"}, {"frequency_cm-1": 413, "symmetry": "E", "allowed_in": "Raman and infrared", "gruneisen_parameter": 0.05, "slope_cm-1_per_GPa": 0.3, "kinetic_energy_and_motion": "O 100%; bends SO₄ groups"}, {"frequency_cm-1": 430, "symmetry": "E", "allowed_in": "Raman and infrared", "gruneisen_parameter": 0.02, "slope_cm-1_per_GPa": 0.1, "kinetic_energy_and_motion": "O 99%; bends SO₄ groups"}, {"frequency_cm-1": 435, "symmetry": "A2", "allowed_in": "neither Raman nor infrared", "gruneisen_parameter": 0.14, "slope_cm-1_per_GPa": 1.0, "kinetic_energy_and_motion": "O 98%; bends SO₄ groups"}, {"frequency_cm-1": 440, "symmetry": "A1", "allowed_in": "Raman and infrared", "gruneisen_parameter": 0.17, "slope_cm-1_per_GPa": 1.2, "kinetic_energy_and_motion": "O 100%; bends SO₄ groups"}, {"frequency_cm-1": 442, "symmetry": "E", "allowed_in": "Raman and infrared", "gruneisen_parameter": 0.58, "slope_cm-1_per_GPa": 4.2, "kinetic_energy_and_motion": "O 99%; bends SO₄ groups"}, {"frequency_cm-1": 447, "symmetry": "E", "allowed_in": "Raman and infrared", "gruneisen_parameter": 0.46, "slope_cm-1_per_GPa": 3.4, "kinetic_energy_and_motion": "O 99%; bends SO₄ groups"}, {"frequency_cm-1": 450, "symmetry": "A1", "allowed_in": "Raman and infrared", "gruneisen_parameter": 0.62, "slope_cm-1_per_GPa": 4.5, "kinetic_energy_and_motion": "O 98%; bends SO₄ groups"}, {"frequency_cm-1": 452, "symmetry": "A2", "allowed_in": "neither Raman nor infrared", "gruneisen_parameter": 0.58, "slope_cm-1_per_GPa": 4.3, "kinetic_energy_and_motion": "O 98%; bends SO₄ groups"}, {"frequency_cm-1": 576, "symmetry": "E", "allowed_in": "Raman and infrared", "gruneisen_parameter": 0.12, "slope_cm-1_per_GPa": 1.1, "kinetic_energy_and_motion": "O 74%, S 26%; bends SO₄ groups"}, {"frequency_cm-1": 585, "symmetry": "E", "allowed_in": "Raman and infrared", "gruneisen_parameter": 0.05, "slope_cm-1_per_GPa": 0.4, "kinetic_energy_and_motion": "O 73%, S 26%; bends SO₄ groups"}, {"frequency_cm-1": 585, "symmetry": "A1", "allowed_in": "Raman and infrared", "gruneisen_parameter": 0.3, "slope_cm-1_per_GPa": 2.8, "kinetic_energy_and_motion": "O 72%, S 26%; bends SO₄ groups"}, {"frequency_cm-1": 593, "symmetry": "A2", "allowed_in": "neither Raman nor infrared", "gruneisen_parameter": 0.2, "slope_cm-1_per_GPa": 1.9, "kinetic_energy_and_motion": "O 77%, S 23%; bends SO₄ groups"}, {"frequency_cm-1": 610, "symmetry": "E", "allowed_in": "Raman and infrared", "gruneisen_parameter": 0.29, "slope_cm-1_per_GPa": 2.9, "kinetic_energy_and_motion": "O 57%, S 43%; bends SO₄ groups"}, {"frequency_cm-1": 618, "symmetry": "A1", "allowed_in": "Raman and infrared", "gruneisen_parameter": 0.28, "slope_cm-1_per_GPa": 2.8, "kinetic_energy_and_motion": "O 63%, S 34%; bends SO₄ groups"}, {"frequency_cm-1": 619, "symmetry": "E", "allowed_in": "Raman and infrared", "gruneisen_parameter": 0.31, "slope_cm-1_per_GPa": 3.2, "kinetic_energy_and_motion": "O 63%, S 35%; bends SO₄ groups"}, {"frequency_cm-1": 624, "symmetry": "A2", "allowed_in": "neither Raman nor infrared", "gruneisen_parameter": 0.32, "slope_cm-1_per_GPa": 3.3, "kinetic_energy_and_motion": "O 62%, S 38%; bends SO₄ groups"}, {"frequency_cm-1": 649, "symmetry": "A1", "allowed_in": "Raman and infrared", "gruneisen_parameter": 0.36, "slope_cm-1_per_GPa": 3.8, "kinetic_energy_and_motion": "O 68%, S 32%; bends SO₄ groups"}, {"frequency_cm-1": 650, "symmetry": "E", "allowed_in": "Raman and infrared", "gruneisen_parameter": 0.41, "slope_cm-1_per_GPa": 4.4, "kinetic_energy_and_motion": "O 70%, S 29%; bends SO₄ groups"}, {"frequency_cm-1": 657, "symmetry": "E", "allowed_in": "Raman and infrared", "gruneisen_parameter": 0.37, "slope_cm-1_per_GPa": 3.9, "kinetic_energy_and_motion": "O 72%, S 27%; bends SO₄ groups"}, {"frequency_cm-1": 658, "symmetry": "A2", "allowed_in": "neither Raman nor infrared", "gruneisen_parameter": 0.37, "slope_cm-1_per_GPa": 3.9, "kinetic_energy_and_motion": "O 71%, S 27%; bends SO₄ groups"}, {"frequency_cm-1": 964, "symmetry": "E", "allowed_in": "Raman and infrared", "gruneisen_parameter": 0.74, "slope_cm-1_per_GPa": 11.7, "kinetic_energy_and_motion": "O 61%, S 39%; stretches S–O antisymmetrically"}, {"frequency_cm-1": 965, "symmetry": "A1", "allowed_in": "Raman and infrared", "gruneisen_parameter": 0.64, "slope_cm-1_per_GPa": 10.1, "kinetic_energy_and_motion": "O 59%, S 41%; stretches S–O antisymmetrically"}, {"frequency_cm-1": 970, "symmetry": "E", "allowed_in": "Raman and infrared", "gruneisen_parameter": 0.84, "slope_cm-1_per_GPa": 13.3, "kinetic_energy_and_motion": "O 63%, S 37%; stretches S–O antisymmetrically"}, {"frequency_cm-1": 1020, "symmetry": "E", "allowed_in": "Raman and infrared", "gruneisen_parameter": 0.77, "slope_cm-1_per_GPa": 12.7, "kinetic_energy_and_motion": "O 88%; stretches S–O"}, {"frequency_cm-1": 1030, "symmetry": "A2", "allowed_in": "neither Raman nor infrared", "gruneisen_parameter": 0.72, "slope_cm-1_per_GPa": 12.0, "kinetic_energy_and_motion": "O 90%; stretches S–O"}, {"frequency_cm-1": 1040, "symmetry": "E", "allowed_in": "Raman and infrared", "gruneisen_parameter": 0.71, "slope_cm-1_per_GPa": 12.0, "kinetic_energy_and_motion": "O 91%; stretches S–O"}, {"frequency_cm-1": 1084, "symmetry": "A1", "allowed_in": "Raman and infrared", "gruneisen_parameter": 0.5, "slope_cm-1_per_GPa": 8.8, "kinetic_energy_and_motion": "O 99%; stretches S–O symmetrically"}, {"frequency_cm-1": 1153, "symmetry": "E", "allowed_in": "Raman and infrared", "gruneisen_parameter": null, "slope_cm-1_per_GPa": null, "kinetic_energy_and_motion": "O 71%, S 29%; stretches S–O"}, {"frequency_cm-1": 1165, "symmetry": "E", "allowed_in": "Raman and infrared", "gruneisen_parameter": null, "slope_cm-1_per_GPa": null, "kinetic_energy_and_motion": "O 68%, S 32%; stretches S–O antisymmetrically"}, {"frequency_cm-1": 1166, "symmetry": "A2", "allowed_in": "neither Raman nor infrared", "gruneisen_parameter": null, "slope_cm-1_per_GPa": null, "kinetic_energy_and_motion": "O 69%, S 31%; stretches S–O antisymmetrically"}, {"frequency_cm-1": 1201, "symmetry": "A2", "allowed_in": "neither Raman nor infrared", "gruneisen_parameter": 0.58, "slope_cm-1_per_GPa": 11.4, "kinetic_energy_and_motion": "O 65%, S 35%; stretches S–O antisymmetrically"}, {"frequency_cm-1": 1240, "symmetry": "E", "allowed_in": "Raman and infrared", "gruneisen_parameter": null, "slope_cm-1_per_GPa": null, "kinetic_energy_and_motion": "O 56%, S 44%; stretches S–O antisymmetrically"}, {"frequency_cm-1": 1241, "symmetry": "A1", "allowed_in": "Raman and infrared", "gruneisen_parameter": null, "slope_cm-1_per_GPa": null, "kinetic_energy_and_motion": "O 62%, S 38%; stretches S–O antisymmetrically"}, {"frequency_cm-1": 1267, "symmetry": "E", "allowed_in": "Raman and infrared", "gruneisen_parameter": null, "slope_cm-1_per_GPa": null, "kinetic_energy_and_motion": "O 56%, S 44%; stretches S–O antisymmetrically"}, {"frequency_cm-1": 1270, "symmetry": "A1", "allowed_in": "Raman and infrared", "gruneisen_parameter": null, "slope_cm-1_per_GPa": null, "kinetic_energy_and_motion": "O 58%, S 42%; stretches S–O antisymmetrically"}, {"frequency_cm-1": 1347, "symmetry": "A2", "allowed_in": "neither Raman nor infrared", "gruneisen_parameter": null, "slope_cm-1_per_GPa": null, "kinetic_energy_and_motion": "O 57%, S 43%; stretches S–O antisymmetrically"}], "bulk_modulus_GPa": 61, "percent_change_of_axes_for_1_percent_of_volume": {"a": 0.68, "c": -0.36}}, "ground_state": {"method": "r²SCAN+U", "program": "dft", "energy_above_hull_meV_per_atom": 0, "magnetic_order": "antiferromagnetic"}, "notes_on_the_results": {"notes": ["The lines at 44, 46, 81, 93, 97, 108, 109, 131, 133, 140, 153, 161, 250, 1153, 1165, 1166, 1240, 1241, 1267, 1270 and 1347 cm⁻¹ move too unevenly on the two sides to have a single slope. Squeezing and stretching give Grüneisen parameters of 16.49 and −21.78 at 44 cm⁻¹; 6.72 and −16.75 at 46 cm⁻¹; 3.79 and −4.87 at 81 cm⁻¹; 0.44 and −1.95 at 93 cm⁻¹; −0.09 and −2.04 at 97 cm⁻¹; 1.63 and 0.16 at 108 cm⁻¹; 0.37 and −1.26 at 109 cm⁻¹; 0.84 and −1.77 at 131 cm⁻¹; 5.84 and −0.41 at 133 cm⁻¹; 1.19 and −0.42 at 140 cm⁻¹; 1.05 and −1.11 at 153 cm⁻¹; 0.24 and −0.94 at 161 cm⁻¹; 0.70 and 1.39 at 250 cm⁻¹; −0.01 and 0.19 at 1153 cm⁻¹; −0.04 and 0.16 at 1165 cm⁻¹; −0.02 and 0.19 at 1166 cm⁻¹; 0.01 and 0.16 at 1240 cm⁻¹; 0.00 and 0.17 at 1241 cm⁻¹; 0.01 and 0.15 at 1267 cm⁻¹; 0.19 and 0.33 at 1270 cm⁻¹; −0.02 and 0.12 at 1347 cm⁻¹. Any other figure for such a line is the mean of the two sides', and counts as no value.", "A separate calculation of its harmonic spectrum, by frozen waves, found no imaginary mode at its own wavevectors."]}, "run_times": {"this_property": ["r²SCAN+U relaxation in a fixed cell, 7 runs (34 atoms, 108 k-points, spin-polarised): from 50 s (2 steps) to 3.5 min (6 steps) on 16 vCPUs (AMD EPYC), summing to 12 min.", "r²SCAN+U finite-difference Γ-point phonons with their ground state, 3 runs (34 atoms, 25 k-points, spin-polarised): 26 to 36 min each on 16 vCPUs (Intel Xeon), summing to 89 min.", "Together these used 27 vCPU-hours."]}}